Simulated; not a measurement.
{"formula": "Nb3Sn", "space_group": "Pm-3n", "property": "relaxed structure and ground state", "method": {"name": "r²SCAN+D3", "program": "dft", "in_general": "The crystal is relaxed with density functional theory in a plane-wave PAW code, using r²SCAN+D3, with spin. That is r²SCAN, a meta-GGA functional, with the D3(BJ) correction for dispersion forces. DFT starts from a learned potential's guess (PET-MAD or PET-OMat) where that lies near the starting structure, and from the starting structure too where the guess goes far. A few collinear magnetic orders are tried wherever a moment survives, and the relaxation keeps the starting symmetry unless such an order lowers it. All this is at 0 K, for perfectly ordered crystals, without zero-point energy, spin–orbit coupling or a Hubbard U. D3 adds an attraction between pairs of atoms, whose strength goes by their elements and their numbers of neighbours. It is used with Becke–Johnson damping and without its three-body term. D4 has one, but its pair terms differ too, since they depend on charges and have other fitted numbers. In the binding between layers, chains or molecules, that difference outweighed the triples in about half of 38 crystals that we compared. For some elements the pairs' strength can change abruptly with the number of neighbours, which put steps of up to 75 meV per atom in the energies of their measured crystals as we scaled the cells. Such steps turned up with Cr, Mn, Fe, Co, Ni, Ge, Mo, Tc, Ru, Pd, In, Sn, W, Re, Tl and Pb, though seldom with some of them.", "caveats": ["Grey tin, the reference for Sn, really lies about 0.02 eV per atom below white tin, the metal (Mehl et al., arXiv:2010.07168), and r²SCAN makes that 0.13. So a metal's formation energy can be about 0.1 eV too high for each Sn atom, as our fit to measured intermetallics also finds, with a wide scatter. That changes its energy above competing phases only as far as elemental Sn is one of those competing phases."]}, "notes": ["Grey tin, the reference for Sn, really lies about 0.02 eV per atom below white tin, the metal (Mehl et al., arXiv:2010.07168), and r²SCAN makes that 0.13. So a metal's formation energy can be about 0.1 eV too high for each Sn atom, as our fit to measured intermetallics also finds, with a wide scatter. That changes its energy above competing phases only as far as elemental Sn is one of those competing phases.", "The dispersion term of r²SCAN+D3 can change abruptly with an atom's number of neighbours. As we scaled measured crystals' cells, this put steps of up to 6 meV per atom in the energies of some with Sn. We didn't check this crystal or its elements' references for such a step. One could make its cell and energy wrong."], "caution": "Some of these results are doubtful; see the notes after them.", "values": {"volume_Å3_per_atom": 18.35, "density_g_per_cm3": 8.99, "formation_energy_eV_per_atom": -0.247, "band_gap_eV": 0.0, "magnetic_order": "ferromagnetic", "net_spin_moment_μB_per_formula_unit": 0.53, "largest_atomic_spin_moment_μB": 0.1}, "structure": {"cell": {"a": 5.276}, "sites": [["Nb", "6c", 0.25, 0, 0.5], ["Sn", "2a", 0, 0, 0]], "relaxed_in": "r²SCAN+D3", "starting_structure": "a measured one from the Crystallography Open Database", "before_relaxation": {"space_group": "Pm-3n", "cell": {"a": 5.289}, "sites": [["Nb", "6c", 0.25, 0, 0.5], ["Sn", "2a", 0, 0, 0]]}}, "measured": ["Measured at an unlisted temperature: a = 5.289 Å (Transactions of the Metallurgical Society of AIME 230, 1494, 1964; COD 1523423). The relaxed volume is 0.7% smaller."], "notes_on_the_results": {"notes": ["Relaxed Nb₃Sn: space group Pm-3n, 8 atoms in the primitive cell, 18.35 Å³ per atom, 8.99 g/cm³", "Neighbours: Nb has 10 Nb (2 at 2.64 and 8 at 3.23 Å) and 4 Sn at 2.95 Å. Sn has 12 Nb at 2.95 Å [icosahedron].", "Formation energy: −0.247 eV per atom, from bcc Nb (space group Im-3m) and grey Sn (space group Fd-3m).", "Magnetism: undecided, since the lowest states are too close to rank with confidence. One has no moments, and the results here are for another, which is ferromagnetic, with a net moment of 0.53 μB per formula unit (μ₀M = 0.084 T). The moments within atomic spheres, whose radii are about 0.4 of each atom's shortest bond and so grow with it, are Nb 0.10 μB. DFT often gives a metal weak moments that the real one lacks, so these may not be real.", "This is the lowest state found from seven collinear starts. On the structure relaxed from parallel spins, rougher runs with fewer k-points give the states these energies in meV per Nb: parallel, 0; no moments, +1.7. With the full k-points, and relaxed only where that promised a gain, the best other state lies 2.0 meV per Nb higher.", "Band gap (r²SCAN+D3): none, so it is a metal. The density of states at the Fermi level, averaged over about 0.1 eV, is 1.35 per eV per atom. Its spin polarisation is 18%, in favour of the minority spin."]}, "run_times": {"this_calculation": ["The learned potential PET-MAD, first guess at the structure, which DFT may not use (8 atoms): 15 s on 4 vCPUs (AMD EPYC).", "r²SCAN+D3 single point, 8 runs: from 5 s (8 atoms, 686 k-points) to 59 s (16 atoms, 128 k-points, spin-polarised, light settings) on 4 vCPUs, summing to 3.6 min.", "r²SCAN+D3 single point, 2 runs (16 atoms, 128 k-points, spin-polarised, light settings): 15 to 17 s each on 16 vCPUs.", "r²SCAN+D3 relaxation (8 atoms, 256 k-points, spin-polarised, 5 steps): 43 s on 4 vCPUs (AMD EPYC).", "r²SCAN+D3 single point with band energies, 2 runs (8 atoms, 686 k-points, bands at 78 k-points, spin-polarised): 11 to 18 s each on 16 vCPUs.", "s-dftd3, D3 dispersion energies at several volumes (8 atoms): 1 s on 4 vCPUs (Intel Xeon).", "Together these used 35 vCPU-minutes."]}}